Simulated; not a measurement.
{"formula": "Sr9Cu2Zn4O14", "space_group": "C2/m", "property": "point defect", "of": {"defect": "La on Sr's site", "site": ["Sr", "4i", 0.1862, 0, 0.7251]}, "method": {"name": "HSE06 supercell at one k-point, with the atoms held where r²SCAN left them after a search in PBEsol, and corrected for its size", "program": "VASP 6.6.1, with our DFT code for the band gap and the permittivities, and pydefect 0.10.1 for the correction"}, "notes": ["This La has its usual valence at a charge of +1, so at −1 the last electrons may be trapped on the host's atoms beside it. Only the nearest neighbours are listed, so longer bonds may be left out.", "The remaining notes are on the crystal's structure and ground state.", "r²SCAN binds monovalent Cu in oxides too weakly against divalent Cu and the metal, by about 0.1 eV for each Cu atom in our test against measurement. So it makes Cu₂O unstable against CuO and Cu, though the real one is stable.", "r²SCAN puts Cu's and Ag's filled d levels too high, so such a compound's gap is typically 0.8 to 1.5 eV too narrow, and can close."], "caution": "Some of these results are doubtful; see the notes after them.", "structure": {"cell": {"a": 22.109, "b": 3.614, "c": 11.298, "beta": 98.62}, "sites": [["Sr", "2a", 0, 0, 0], ["Sr", "4i", 0.0096, 0, 0.3087], ["Sr", "4i", 0.1866, 0, 0.3977], ["Sr", "4i", 0.1862, 0, 0.7251], ["Sr", "4i", 0.1934, 0, 0.0703], ["Cu", "4i", 0.3933, 0, 0.1238], ["Zn", "4i", 0.3899, 0, 0.7972], ["Zn", "4i", 0.3975, 0, 0.4616], ["O", "4i", 0.0811, 0, 0.5906], ["O", "4i", 0.0936, 0, 0.1437], ["O", "4i", 0.2974, 0, 0.7689], ["O", "4i", 0.3033, 0, 0.4297], ["O", "4i", 0.3095, 0, 0.0986], ["O", "4i", 0.4114, 0, 0.6355], ["O", "4i", 0.4748, 0, 0.1497]], "relaxed_in": "r²SCAN", "starting_structure": "a measured one from the Crystallography Open Database"}, "values": {"host_band_gap_eV": 3.63, "stable_charges": [1, -1], "transition_levels": [{"charges": "+1/-1", "above_valence_band_eV": 3.28, "below_conduction_band_eV": 0.35}]}, "ground_state": {"method": "r²SCAN", "program": "our DFT code", "energy_above_hull_meV_per_atom": 2, "magnetic_order": "none"}, "notes_on_the_results": {"notes": ["Charges from +1 to −1 were calculated, in a supercell of 87 atoms whose images lie 10.8 Å apart. There, at one mean-value k-point, away from Γ, VASP relaxed 13 defect structures with PBEsol, and then, with r²SCAN, the best at each charge that the defect held. A relaxation stops, often at its first step in the second functional, once it is predicted to gain under 4 meV more in the first or 8 meV in the second, and that gain is counted. One that runs out of steps may have up to 50 meV left. The size correction (after Kumagai and Oba) uses a static permittivity of 12.0 to 13.2 by axis. Of three sites it is on the one that is lowest at a charge of +1, by 0.04 and 0.16 eV in PBEsol. Its other charges were started only there, and on another site its levels may differ. Of the five sites that Sr has, only three were calculated.", "VASP then ran HSE06 on three of the defect's structures and on the perfect cell, with the atoms held. Those are the states that were stable in r²SCAN or might become so, with any other spin that lay lowest in PBEsol but that neither of the two could hold, and the hybrid hasn't tested any other charge. The valence-band top is the perfect cell's highest level, moved by r²SCAN's step from its k-point to the true top, and the gap of 3.6 eV is HSE06's by our DFT code.", "As the Fermi level rises through the gap, the defect's charge goes from +1 to −1. (+1/−1) lies 3.28 eV above the valence-band top and 0.35 eV below the conduction-band bottom. It takes more than one electron at once (negative U), and there the charge 0 lies 0.30 eV higher by a hydrogen-like estimate.", "Counting from the valence-band top, the study from r²SCAN's energies, in the same gap, has (+1/−1) at 3.24 eV.", "At a charge of +1, it has 6 O at 2.34 to 2.62 Å, where Sr had 6 O at 2.43 to 2.68 Å. At a charge of −1, it has 6 O at 2.32 to 2.75 Å, where Sr had 6 O at 2.43 to 2.68 Å, and 2 Zn atoms have moved 1.0 Å off their sites.", "Where La has a partly filled d or f shell, its levels are less sure, since its structures and spins come from semilocal functionals, and a hybrid too can misplace such a shell. At a charge of −1 the extra electrons spread widely from each of the search's usual starting structures that settled in PBEsol, whose conduction band lies too low. So four distorted starting structures were relaxed again at a k-point where that band lies 0.54 eV higher. The lowest structure that kept those electrons localised was relaxed in r²SCAN at the usual k-point, and kept them there too.", "HSE06 often makes so wide a gap too narrow, by a few tenths of an eV or, in the widest, by over 2 eV, so levels may lie further from one edge or both than is given, and one just inside the true gap may be missed."], "on_the_method": {"known_error": "Twenty donors' levels were 0.13 eV from measured ones on average, but the eight deeper than 0.1 eV were 0.3 off and the worst 1.2."}}, "run_times": {"this_property": ["Our DFT code, r²SCAN single point (29 atoms, 40 k-points): 28 s on 4 vCPUs (AMD EPYC).", "Our DFT code, HSE06 single point with band energies (29 atoms, 40 k-points, bands at 2 k-points): 4.3 min on 32 vCPUs (AMD EPYC).", "Our DFT code, r²SCAN single point with band energies (29 atoms, 60 k-points, bands at 4 k-points): 11 s on 16 vCPUs (AMD EPYC).", "Our DFT code, r²SCAN DFPT Γ-point phonons, permittivity and Born charges with their ground state (29 atoms, 40 k-points, further k-points of its own for the field's response): 3.1 min on 16 vCPUs (AMD EPYC).", "pydefect, finite-size charge corrections, 18 runs: 2 to 5 s each on 4 vCPUs, summing to 45 s.", "Its runs, timed or not, include those on the perfect crystal, and the semilocal search for the defect's structures."]}}